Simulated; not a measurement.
{"conductor": "Ru (hcp)", "grain_boundary": "asymmetric 64° boundary (8 -9 1 12)/(3 2 -5 -18)", "guest": "O", "series": ["One O atom in each repeat of the asymmetric 64° boundary (8 -9 1 12)/(3 2 -5 -18) of Ru (hcp)"], "method_of_the_energies": "Plane-wave PAW DFT in our DFT code, at 0 K, without vibrations or spin–orbit coupling. The periodic cell has 288 atoms, and two boundaries about 16 Å apart, which an inversion makes alike. r²SCAN relaxed its atoms (to 0.015 eV/Å, on a coarser mesh, and without the program's test for saddles) and its third vector. The energies are single points on a mesh of 16 k-points in the whole zone, in a single layer along the normal, with a Gaussian smearing of 0.15 eV extrapolated to none, and with the search for lower electronic states on. Those in PBEsol and RPBE are on r²SCAN's structures, scaled evenly to each method's own bulk volume. The plane waves fade out smoothly around 540 eV in r²SCAN, 510 eV in PBEsol and 510 eV in RPBE. The segregation energy is the cost of moving the guest to the boundary from the perfect crystal, so a negative one favours the boundary. In the perfect crystal the guest has the lowest of 3 forms that r²SCAN relaxed, in holes that a learned potential proposed or in an atom's place. That cell is fixed, and has 144 sites and 66 k-points. Any of the host's atoms that are gained or lost count at the bulk's energy. The clean boundary has the same cutoffs and k-points.", "method_of_the_resistance": "Landauer transmission at zero bias between two semi-infinite perfect crystals, from plane-wave PAW DFT in our DFT code, in r²SCAN, PBEsol and LAK (the meta-GGA of Lebeda, Aschebrock and Kümmel), all on one structure. The junction's potential comes from a slab of 420 atoms, with about 15 Å or more of each crystal, k-points that span 38 Å or more, a Gaussian smearing of 0.1 eV and no search for lower electronic states. Each crystal's potential comes from a bulk run of its own. The plane waves fade out smoothly around 540 eV in r²SCAN, 510 eV in PBEsol and 570 eV in LAK. The conductance per area, G, is averaged over the electrons' energies at 300 K, with the atoms at rest, and is summed over 42 inequivalent k-points in r²SCAN, on a fixed mesh of 10×8. With G₁ and G₂ the perfect crystals' ballistic conductances, the specific resistance is 1/G − (1/G₁ + 1/G₂)/2, a formula that takes the arriving electrons' directions to be randomised. 1 fΩ m² is 10⁻¹⁵ Ω m². The junction is one boundary of the periodic cell, cut midway to the next on each side, and not relaxed again. The program's second, refined self-consistent run was left out.", "structure_found_by": "The clean boundary is the lowest that r²SCAN relaxed after a search on learned potentials. The learned potential PET-MAD relaxed one O atom in each of 186 of the boundary's holes, which gave 159 unlike sites that lie within 4 Å of its plane and beside a disturbed atom. This series takes that potential's three lowest, and others spread evenly over its ranks. This one was number 2 from the lowest, and r²SCAN relaxed it, with no annealing. The guests repeat with the cell.", "tests": "For three lone O and C atoms at such boundaries in Ru and Cu, finer meshes at the boundary changed the segregation energy by at most 0.025 eV (2.5%). A finer sum over k-points, with 15 Å of each crystal in place of 11, changed the added resistance by at most 3% of itself. Thicker grains weren't tested with a guest. Without one, grains about 1.7 times as thick changed the resistance by 7% in MoSi2, by 4% in Cu and by under 2% in seven other conductors. On 15 ordered grain boundaries in 11 conductors, 25 Å of each crystal in the slab changed the resistance by at most 0.5%. As a second code, SIESTA with TBtrans repeated 21 of our smaller general boundaries and faults in PBEsol, on the same structures and by the same formula. Of those, 9 had guests, and all were drawn at random. Our DFT code's whole resistance differed from SIESTA's by a median 0.9%, and by at most 19%.", "lab_check": "We found no usable measurement of what a known amount of an impurity adds to a boundary's resistance. On elemental metals' clean boundaries this method missed its lab check, as in earlier studies, since real polycrystals resisted up to several times as much. These energies haven't been compared with measurements.", "geometry": {"chosen": "At random, from the boundaries with unlike planes on the two sides that fit a small periodic cell, are turned by over 15° and lie over 10° from a symmetric one. It stands for a general boundary, but isn't a draw from a real film's.", "lower grain": {"plane": "(8 -9 1 12)", "along_x": "[-2 -5 7 -3]"}, "upper grain": {"plane": "(3 2 -5 -18)", "along_x": "[-5 -2 7 -3]"}, "disorientation_deg": 64, "that_smallest_equivalent_rotation's_axis_from_the_boundary's_normal_deg": 71, "largest_strain_of_either_grain_in_the_plane_percent": 0.09, "r²SCAN_lattice_constants_A": [2.704, 2.704, 4.262]}, "guests_per_nm2": 0.8, "segregation_energy_eV": {"r²SCAN": -2.47, "PBEsol": -2.58, "RPBE": -2.34}, "resistance": {"r²SCAN": {"specific_resistance_fOhm_m2": 0.72, "conductance_per_fOhm_m2": 0.7698, "perfect_crystal's_ballistic_conductance_per_fOhm_m2": {"lower grain": 1.69, "upper grain": 1.76}, "percent_of_channels_reflected": {"lower grain": 54.5, "upper grain": 56.3}, "percent_that_must_reflect_for_want_of_a_channel_at_the_same_wavevector_of_this_cell": {"lower grain": 2.0, "upper grain": 6.0}, "change_in_the_resistance_on_every_other_k_point_percent": 0.2}, "PBEsol": {"specific_resistance_fOhm_m2": 0.719, "conductance_per_fOhm_m2": 0.7685, "perfect_crystal's_ballistic_conductance_per_fOhm_m2": {"lower grain": 1.68, "upper grain": 1.75}, "percent_of_channels_reflected": {"lower grain": 54.3, "upper grain": 56.2}, "percent_that_must_reflect_for_want_of_a_channel_at_the_same_wavevector_of_this_cell": {"lower grain": 2.0, "upper grain": 6.0}, "change_in_the_resistance_on_every_other_k_point_percent": 0.3}, "LAK": {"specific_resistance_fOhm_m2": 0.728, "conductance_per_fOhm_m2": 0.7659, "perfect_crystal's_ballistic_conductance_per_fOhm_m2": {"lower grain": 1.7, "upper grain": 1.77}, "percent_of_channels_reflected": {"lower grain": 54.9, "upper grain": 56.7}, "percent_that_must_reflect_for_want_of_a_channel_at_the_same_wavevector_of_this_cell": {"lower grain": 2.0, "upper grain": 6.0}, "change_in_the_resistance_on_every_other_k_point_percent": 0.0}}, "its_range_across_methods_as_percent_of_their_mean": 1.3, "resistivity_that_one_such_boundary_across_a_line_every_10_nm_would_add_uOhm_cm": {"r²SCAN": 7.2, "PBEsol": 7.19, "LAK": 7.28}, "the_clean_boundary": {"r²SCAN_energy_J_m2": 2.11, "specific_resistance_fOhm_m2": {"r²SCAN": 0.692, "PBEsol": 0.692, "LAK": 0.699}}, "added_resistance": {"fOhm_m2": {"r²SCAN": 0.028, "PBEsol": 0.027, "LAK": 0.03}, "as_percent_of_the_clean": {"r²SCAN": 4.0, "PBEsol": 3.9, "LAK": 4.2}, "agreement": "Every method has the resistance rise.", "fOhm_m2_on_every_other_k_point": {"r²SCAN": 0.028, "PBEsol": 0.027, "LAK": 0.03}}, "the_boundary": {"about": "In r²SCAN, against the perfect crystal with as many atoms. An atom is disturbed if its dozen or so nearest neighbours lie, as a root mean square, over 0.26 Å from their places on either side. Those counts, the distances and the holes are of the host's atoms alone. A guest's neighbours reach to 1.25 times its shortest bond to another element, allowing for the atoms' sizes.", "guests": [{"height_over_the_boundary's_plane_A": -0.1, "neighbours_A": [["Ru", 1.95], ["Ru", 1.99], ["Ru", 2.04], ["Ru", 2.12]], "Voronoi_volume_A3": 12.1, "Bader_charge_e": -0.96}], "the_guest_in_the_bulk": {"sort": "an added atom", "neighbours_A": [["Ru", 1.88], ["Ru", 1.91], ["Ru", 1.91], ["Ru", 1.91]], "Voronoi_volume_A3": 9.9, "Bader_charge_e": -0.98}, "farthest_that_a_host_atom_moved_A": 0.28, "with_the_guests": {"repeat's_area_A2": 124.5, "excess_volume_A3_per_A2": 0.33, "disturbed_atoms_per_nm2": 32.9, "thickness_of_their_layer_A": 5.4, "change_in_pairs_within_3.24_A_per_nm2": {"Ru–Ru": -15.3}, "shortest_distances_A": {"Ru–Ru": {"here": 2.33, "in_the_bulk": 2.64}}, "roomiest_hole's_distance_to_its_atoms_A": {"here": 2.22, "in_the_bulk": 1.89}}, "clean": {"repeat's_area_A2": 124.5, "excess_volume_A3_per_A2": 0.28, "disturbed_atoms_per_nm2": 32.9, "thickness_of_their_layer_A": 5.3, "change_in_pairs_within_3.24_A_per_nm2": {"Ru–Ru": -15.3}, "shortest_distances_A": {"Ru–Ru": {"here": 2.32, "in_the_bulk": 2.64}}, "roomiest_hole's_distance_to_its_atoms_A": {"here": 2.22, "in_the_bulk": 1.89}}}, "structure": {"repeat_in_the_plane_A": [[10.6408, 0.0, 0.0], [1.3638, 11.6981, 0.0]], "lower_crystal": {"fills_the_heights_below_A": 0.0, "vectors_A": [[-10.6408, 0.0, 0.0], [-1.3638, -11.6981, 0.0], [2.4041, -1.2175, 0.2169]], "atoms_A": [["Ru", 1.792, 7.584, -2.567], ["Ru", 1.282, 7.027, -0.036]]}, "atoms_between_A": [["Ru", 10.719, 4.667, 0.044], ["Ru", 3.679, 5.821, 0.178], ["Ru", 2.487, 3.452, 0.229], ["Ru", 6.099, 4.587, 0.385], ["Ru", 4.889, 2.232, 0.462], ["Ru", 8.496, 3.368, 0.635], ["Ru", 7.298, 1.02, 0.703], ["Ru", 10.876, 2.15, 0.826], ["Ru", 11.055, 11.498, 0.892], ["Ru", 2.665, 0.935, 1.055], ["Ru", 2.836, 10.294, 1.132], ["Ru", 6.417, 11.425, 1.265], ["Ru", 5.219, 9.061, 1.333], ["Ru", 8.838, 10.2, 1.482], ["Ru", 7.627, 7.852, 1.579], ["Ru", 11.234, 9.007, 1.685], ["Ru", 10.041, 6.615, 1.768], ["Ru", 3.009, 7.766, 1.889], ["Ru", 1.806, 5.421, 1.988], ["Ru", 4.215, 4.194, 2.123], ["Ru", 5.406, 6.554, 2.15], ["Ru", 7.79, 5.327, 2.346], ["Ru", 6.606, 2.967, 2.438], ["Ru", 10.226, 4.096, 2.585], ["Ru", 9.015, 1.736, 2.672], ["Ru", 1.959, 2.91, 2.761], ["Ru", 0.761, 0.555, 2.83], ["Ru", 4.418, 1.667, 3.022], ["Ru", 4.553, 11.029, 3.107], ["Ru", 6.928, 9.801, 3.276], ["Ru", 6.771, 0.47, 3.282], ["Ru", 10.574, 10.899, 3.435], ["Ru", 9.343, 8.591, 3.514], ["Ru", 1.14, 7.406, 3.638], ["Ru", 2.342, 9.731, 3.745], ["Ru", 4.702, 8.519, 3.872], ["Ru", 3.504, 6.201, 3.984], ["Ru", 7.147, 7.248, 4.125], ["Ru", 5.947, 4.917, 4.185], ["Ru", 9.51, 6.14, 4.254], ["Ru", 8.326, 3.711, 4.347], ["Ru", 3.65, 3.733, 4.52], ["Ru", 1.338, 4.848, 4.554], ["Ru", 2.471, 1.257, 4.683], ["Ru", 10.73, 2.552, 4.717], ["Ru", 6.103, 2.419, 5.0], ["Ru", 4.821, 0.132, 5.161], ["Ru", 8.513, 1.058, 5.189], ["Ru", 8.65, 10.439, 5.245], ["Ru", 0.293, 0.053, 5.36], ["Ru", 11.089, 9.355, 5.518], ["Ru", 6.395, 9.219, 5.707], ["Ru", 4.013, 10.418, 5.712], ["Ru", 2.923, 8.079, 5.816], ["Ru", 5.251, 6.878, 5.84], ["Ru", 11.306, 6.927, 6.028], ["Ru", 8.968, 7.936, 6.075], ["Ru", 10.014, 4.617, 6.162], ["Ru", 7.384, 5.309, 6.365], ["Ru", 3.938, 2.582, 6.527], ["Ru", 3.129, 5.414, 6.591], ["O", 9.579, 11.354, 6.752], ["Ru", 8.401, 2.86, 6.81], ["Ru", 6.564, 0.66, 7.028], ["Ru", 1.454, 3.356, 7.058], ["Ru", 2.164, 0.802, 7.105], ["Ru", 1.906, 10.387, 7.545], ["Ru", 7.023, 7.604, 7.59], ["Ru", 6.111, 3.188, 7.651], ["Ru", 6.404, 10.328, 7.878], ["Ru", 10.469, 1.279, 7.915], ["Ru", 4.471, 8.326, 7.984], ["Ru", 0.886, 5.771, 8.036], ["Ru", 10.735, 8.503, 8.134], ["Ru", 5.418, 5.697, 8.134], ["Ru", 4.435, 1.059, 8.429], ["Ru", 9.819, 3.906, 8.576], ["Ru", 10.164, 11.026, 8.681], ["Ru", 3.657, 3.729, 8.742], ["Ru", 9.075, 6.455, 8.746], ["Ru", 4.082, 10.75, 8.923], ["Ru", 7.959, 1.934, 9.123], ["Ru", 3.106, 6.295, 9.137], ["Ru", 8.398, 9.08, 9.224], ["Ru", 1.963, 1.742, 9.409], ["Ru", 7.359, 4.528, 9.48], ["Ru", 2.371, 8.797, 9.572], ["Ru", 7.71, 11.627, 9.702], ["Ru", 1.368, 4.196, 9.922], ["Ru", 1.664, 11.413, 9.983], ["Ru", 6.616, 7.077, 10.008], ["Ru", 5.597, 2.549, 10.172], ["Ru", 11.248, 6.875, 10.256], ["Ru", 5.95, 9.625, 10.363], ["Ru", 10.243, 2.249, 10.481], ["Ru", 4.908, 5.104, 10.612], ["Ru", 10.595, 9.411, 10.641], ["Ru", 3.87, 0.524, 10.837], ["Ru", 9.537, 4.887, 10.891], ["Ru", 4.257, 7.693, 11.001], ["Ru", 8.526, 0.288, 11.089], ["Ru", 8.864, 7.439, 11.262], ["Ru", 3.226, 3.098, 11.274], ["Ru", 3.539, 10.24, 11.431], ["Ru", 7.825, 2.89, 11.534], ["Ru", 2.513, 5.7, 11.675], ["Ru", 8.168, 10.005, 11.718], ["Ru", 1.487, 1.113, 11.912], ["Ru", 7.149, 5.443, 11.968], ["Ru", 1.824, 8.27, 12.099], ["Ru", 6.121, 0.889, 12.168], ["Ru", 0.783, 3.698, 12.362], ["Ru", 6.45, 8.042, 12.406], ["Ru", 11.782, 10.836, 12.538], ["Ru", 5.436, 3.474, 12.63], ["Ru", 10.74, 6.287, 12.761], ["Ru", 5.77, 10.599, 12.819], ["Ru", 9.714, 1.714, 12.986], ["Ru", 4.737, 6.062, 13.057], ["Ru", 10.056, 8.856, 13.165], ["Ru", 3.714, 1.483, 13.287], ["Ru", 9.033, 4.296, 13.416], ["Ru", 4.057, 8.619, 13.487], ["Ru", 9.363, 11.427, 13.615], ["Ru", 3.031, 4.072, 13.718], ["Ru", 8.344, 6.879, 13.842], ["Ru", 3.365, 11.198, 13.923], ["Ru", 7.316, 2.306, 14.064], ["Ru", 2.335, 6.65, 14.132], ["Ru", 7.657, 9.45, 14.272], ["Ru", 1.315, 2.077, 14.366], ["Ru", 6.625, 4.897, 14.501], ["Ru", 1.643, 9.221, 14.564], ["Ru", 5.603, 0.323, 14.707], ["Ru", 0.622, 4.667, 14.792], ["Ru", 5.938, 7.469, 14.929], ["Ru", 10.229, 0.089, 14.996], ["Ru", 4.912, 2.907, 15.153], ["Ru", 10.569, 7.244, 15.213], ["Ru", 5.249, 10.042, 15.363], ["Ru", 9.545, 2.676, 15.435], ["Ru", 4.22, 5.487, 15.588], ["Ru", 9.885, 9.808, 15.651], ["Ru", 3.192, 0.916, 15.799]], "upper_crystal": {"fills_the_heights_above_A": 15.832, "vectors_A": [[-10.6408, 0.0, 0.0], [-1.3638, -11.6981, 0.0], [-1.0267, -4.5604, 0.2167]], "atoms_A": [["Ru", 3.194, 0.923, 15.796], ["Ru", 1.999, -0.497, 13.918]]}}, "run_times": ["relaxations of the guest in the boundary's holes, on the learned potential PET-MAD (288 atoms): 1,490 s on 32 vCPUs (AMD EPYC).", "r²SCAN relaxation of the boundary with its guest, in our DFT code (288 atoms): 38 s on one H200.", "r²SCAN single points of the grains' perfect crystals, in our DFT code, 2 runs (2 atoms): 10 to 17 s each on one H200.", "r²SCAN relaxation of the clean boundary, in our DFT code (286 atoms): 11 s on one H200.", "relaxations of the guest in the perfect crystal's holes, on the learned potential PET-MAD (145 atoms): 95 s on 16 vCPUs (Intel Xeon).", "r²SCAN relaxation of the guest in the perfect crystal, in our DFT code, 3 runs (144 to 145 atoms): 184 to 344 s each on 16 vCPUs (AMD EPYC).", "r²SCAN single point of the perfect supercell, in our DFT code (144 atoms): 56 s on 16 vCPUs (AMD EPYC).", "r²SCAN single point of the guest in the perfect crystal, in our DFT code (145 atoms): 90 s on one H200.", "r²SCAN single point of the perfect supercell, in our DFT code (144 atoms): 72 s on one H200.", "PBEsol relaxation of the bulk, in our DFT code (2 atoms): 8 s on 16 vCPUs (AMD EPYC).", "PBEsol single point of the guest in the perfect crystal, in our DFT code (145 atoms): 56 s on one H200.", "PBEsol single point of the perfect supercell, in our DFT code (144 atoms): 40 s on one H200.", "RPBE relaxation of the bulk, in our DFT code (2 atoms): 9 s on 16 vCPUs (AMD EPYC).", "RPBE single point of the guest in the perfect crystal, in our DFT code (145 atoms): 57 s on one H200.", "RPBE single point of the perfect supercell, in our DFT code (144 atoms): 44 s on one H200.", "r²SCAN single point of the bicrystal with its guests, in our DFT code (288 atoms): 122 s on one H200.", "PBEsol single point of the bicrystal with its guests, in our DFT code (288 atoms): 59 s on one H200.", "PBEsol single points of the grains' perfect crystals, in our DFT code (2 atoms): 16 s on one H200.", "RPBE single point of the bicrystal with its guests, in our DFT code (288 atoms): 58 s on one H200.", "RPBE single points of the grains' perfect crystals, in our DFT code (2 atoms): 11 s on one H200.", "r²SCAN single point of the bicrystal, in our DFT code (286 atoms): 116 s on one H200.", "PBEsol single point of the bicrystal, in our DFT code (286 atoms): 81 s on one H200.", "RPBE single point of the bicrystal, in our DFT code (286 atoms): 64 s on one H200.", "r²SCAN transmission in our DFT code, 2 runs (419 to 420 atoms): 437 to 494 s each on one H200.", "PBEsol transmission in our DFT code, 2 runs (419 to 420 atoms): 388 to 390 s each on one H200.", "LAK transmission in our DFT code, 2 runs (419 to 420 atoms): 487 to 516 s each on one H200.", "r²SCAN relaxation of the boundary with its guests taken out again, in our DFT code (286 atoms): 23 s on one H200."]}